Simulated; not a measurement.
{"formula": "Nb2BeGe", "space_group": "P2_1/m", "property": "orbital make-up of the electronic states", "method": {"name": "r²SCAN, with Löwdin's projections of the states", "program": "our DFT code", "known_error": "In our tests on 61 crystals, our DFT code and VASP agreed within 0.05 eV on a centre and 1 point on a share nine times in ten, but another choice of orbitals often changes a share by 10 to 60% of itself, and typically moves a centre by 0.1 eV, or by 0.3 for an early metal's d and 0.7 for a metal's p."}, "notes": ["Our DFT code projects the states on free atoms' orbitals, made orthogonal by Löwdin's method, and our own script averages over energy, so counts and shares are approximate.", "A shell's centre is the mean energy of the middle 80% of its filled states, over all its element's atoms, and its marks are the means around their 10% and 90% points. Its count includes its share of the bonds, so a formally empty shell has one too.", "Energies are from the Fermi level, and states are counted down to −17 eV. A shell may have gaps between its marks, so its centre is a mean and needn't be a level. Weight in a distant band can pull a mark far out, and the centre too.", "Densities of states are of both spins, and are converged to about 5%, except beside narrow peaks and in dips. Those at the Fermi level are averaged over about 0.1 eV, so beside a steep edge they take in its tail.", "The rest of the states lies in shells that aren't named, such as most elements' outer s, or in no orbital, as between the atoms. Most metals' empty p shells aren't projected on, so their neighbours' counts and shares take in part of that weight."], "structure": {"cell": {"a": 5.068, "b": 3.537, "c": 7.003, "beta": 110.36}, "sites": [["Nb", "2e", 0.1883, 0.25, 0.4283], ["Nb", "2e", 0.1992, 0.25, 0.9184], ["Be", "2e", 0.6546, 0.25, 0.2888], ["Ge", "2e", 0.6382, 0.25, 0.7827]], "relaxed_in": "r²SCAN", "starting_structure": "a calculated one from the Open Quantum Materials Database"}, "values": {"filled_shells": {"Nb 4d": {"electrons_per_atom": 4.2, "centre_eV": -2.37, "lower_mark_eV": -5.4, "upper_mark_eV": -0.8}, "Ge 4s": {"electrons_per_atom": 1.1, "centre_eV": -9.98, "lower_mark_eV": -11.0, "upper_mark_eV": -6.2}, "Ge 4p": {"electrons_per_atom": 2.8, "centre_eV": -3.96, "lower_mark_eV": -6.0, "upper_mark_eV": -2.0}}, "states_at_the_fermi_level_per_eV_per_atom": 0.22, "mean_states_per_eV_per_atom_in_ranges_from_the_fermi_level": {"−1.5 to 0 eV": 0.44, "−0.3 to 0 eV": 0.19, "0 to 0.3 eV": 0.29, "0 to 1.5 eV": 0.44}, "shares_at_the_fermi_level_percent": {"Nb 4d": 88, "Ge 4p": 4, "the rest": 7}, "states_at_the_fermi_level_per_eV_per_atom_of_its_element": {"Nb 4d": 0.39, "Ge 4s": 0.003, "Ge 4p": 0.038}}, "ground_state": {"method": "r²SCAN", "program": "our DFT code", "energy_above_hull_meV_per_atom": 0, "magnetic_order": "none"}, "notes_on_the_results": {"notes": ["Within 1.5 eV of the Fermi level the density of states, per eV and atom and averaged over about 0.1 eV, is highest (1.02) at the lower end of that range. Within 1.5 eV of the Fermi level it is lowest (0.18) at −0.20 eV."]}, "run_times": {"this_property": ["Our DFT code, r²SCAN single point with density of states (8 atoms, 480 k-points, 2,660-point k-mesh for the density of states): 47 s on 16 vCPUs (Intel Xeon)."]}}